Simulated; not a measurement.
{"formula": "BaAu2ZnGa", "space_group": "I-4m2", "property": "Bader charges", "method": {"name": "r²SCAN, with Bader's analysis of the density", "program": "our DFT code", "known_error": "In our tests on over 100 crystals, our DFT code's and VASP's mean charges of an element differed by 0.01 e in the median, and by about 0.3 e at most, in perchlorates, where our DFT code's match a calculation with all the electrons."}, "notes": ["A Bader charge is not an oxidation state: in a salt it's usually smaller, and in an alloy it also counts how the atoms share the space.", "Our own script averages the atoms' charges, and gives any maximum of the density on a bond between two like atoms of a non-metal or metalloid to those atoms.", "Electrons between the atoms, as in an electride, count as an atom's unless the density has a maximum there.", "The values leave out spin–orbit coupling."], "structure": {"cell": {"a": 4.555, "c": 11.091}, "sites": [["Ba", "2a", 0, 0, 0], ["Au", "4e", 0, 0, 0.3677], ["Zn", "2c", 0, 0.5, 0.25], ["Ga", "2d", 0, 0.5, 0.75]], "relaxed_in": "r²SCAN", "starting_structure": "a calculated one from the Alexandria database"}, "values": {"mean_charges_e": {"Ba": 1.34, "Au": -1.01, "Zn": 0.33, "Ga": 0.34}, "mean_basin_volumes_Å3": {"Ba": 26.1, "Au": 27.9, "Zn": 15.9, "Ga": 17.4}}, "ground_state": {"method": "r²SCAN", "program": "our DFT code", "energy_above_hull_meV_per_atom": 20, "magnetic_order": "none"}, "run_times": {"this_property": ["Our DFT code, r²SCAN single point with Bader charges (5 atoms, 864 k-points): 30 s on 4 vCPUs (AMD EPYC)."]}}